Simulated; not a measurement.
{"material": "amorphous Ni₆₆Hf₂₈Si₆", "nominal_atomic_percent": {"Hf": 28.0, "Ni": 66.0, "Si": 6.0}, "how_its_cells_were_made": "The learned potential PET-MAD-S 1.6 cooled 6 melts of about 100 atoms (starting temperature 2200 to 2600 K) at 24 to 29 K/ps, with its pressure corrected to DFT's, to 45% of their starting temperature, and then to 300 K in a few ps. VASP, in r²SCAN at one k-point, without spin, then relaxed each glass's atoms and volume at 0 K. So fast a quench leaves more disorder than a real glass has, and the composition may really crystallise or unmix.", "cell": "Number 3 of 6. One cell's values scatter about the glass's.", "atoms_in_the_cell": {"Hf": 28, "Ni": 66, "Si": 6}, "structure": {"method": "A learned potential's quench, relaxed in r²SCAN by VASP.", "cubic_cell_side_angstrom": 11.03, "positions_angstrom": {"Hf": [[3.33, 2.79, 8.78], [5.28, 2.39, 2.4], [9.48, 5.76, 4.99], [8.15, 9.87, 5.12], [6.55, 11.03, 0.51], [1.87, 6.7, 3.58], [4.83, 5.45, 1.75], [6.01, 3.23, 10.46], [10.21, 2.28, 10.87], [10.74, 5.44, 0.95], [1.76, 3.86, 5.85], [3.52, 5.89, 9.86], [7.86, 5.33, 8.27], [10.58, 7.21, 7.78], [7.59, 3.53, 3.79], [5.69, 8.6, 2.6], [6.02, 6.71, 6.01], [1.42, 9.33, 5.88], [4.02, 9.38, 7.63], [0.92, 10.2, 10.85], [10.96, 9.45, 2.89], [7.97, 10.37, 8.57], [7.91, 6.69, 1.41], [4.17, 0.05, 4.73], [6.49, 2.24, 7.58], [10.07, 1.38, 6.92], [2.64, 1.33, 1.79], [9.1, 1.0, 2.91]], "Ni": [[5.67, 2.1, 4.98], [10.04, 2.96, 4.75], [8.15, 7.72, 3.85], [3.22, 2.31, 4.43], [9.89, 8.99, 9.52], [3.52, 7.61, 1.39], [7.59, 7.76, 8.92], [4.31, 3.33, 6.44], [10.57, 0.12, 4.85], [6.43, 5.74, 10.34], [4.44, 6.86, 3.88], [10.35, 8.18, 5.15], [3.78, 0.96, 7.08], [10.48, 4.45, 6.99], [4.56, 10.89, 2.26], [1.08, 6.31, 6.0], [10.11, 9.77, 7.1], [0.88, 6.86, 10.01], [2.88, 8.38, 10.06], [3.2, 10.89, 9.49], [3.46, 3.52, 0.45], [5.34, 4.58, 8.27], [10.44, 0.34, 9.14], [9.32, 10.79, 0.47], [6.46, 4.34, 5.96], [2.85, 4.0, 2.87], [2.33, 9.69, 1.86], [8.62, 4.33, 10.77], [7.8, 8.83, 11.01], [0.46, 4.59, 3.53], [6.65, 5.88, 3.62], [5.73, 9.27, 9.54], [6.65, 0.25, 3.43], [6.46, 8.92, 7.24], [5.31, 7.07, 8.49], [0.68, 2.69, 8.39], [5.33, 8.93, 5.15], [1.55, 1.25, 5.97], [1.41, 4.16, 10.34], [6.13, 0.03, 6.37], [7.07, 4.33, 1.51], [7.99, 1.41, 5.34], [3.29, 7.51, 5.82], [5.53, 7.68, 0.16], [2.28, 7.36, 7.92], [9.07, 3.06, 8.55], [2.21, 5.52, 1.15], [1.5, 5.06, 8.17], [7.84, 2.19, 1.14], [10.06, 8.24, 0.74], [10.35, 6.98, 2.89], [8.39, 7.68, 6.59], [1.66, 1.66, 10.47], [3.17, 8.95, 3.89], [4.19, 9.79, 0.32], [0.27, 0.81, 1.76], [9.32, 6.64, 10.07], [1.74, 0.08, 3.84], [4.32, 1.3, 11.01], [7.92, 1.48, 9.81], [1.03, 3.25, 1.48], [4.79, 4.33, 4.23], [5.49, 0.59, 9.04], [9.67, 3.52, 2.28], [3.58, 5.53, 7.05], [1.15, 9.34, 8.5]], "Si": [[8.28, 9.45, 2.22], [1.27, 7.73, 1.06], [0.83, 2.22, 3.68], [10.5, 4.76, 9.27], [1.57, 0.55, 8.14], [8.53, 3.51, 6.34]]}}, "density": {"method": "The volume that VASP's r²SCAN gave after the learned potential's quench.", "known_error": "Against 31 measured amorphous metals it was 3% high on average, and its root-mean-square error in a change was 9%.", "g_per_cm3": 11.2}, "resistivity": {"method": "Calculated by the Kubo–Greenwood formula, in r²SCAN without spin, by our plane-wave PAW DFT code, at 500 eV on a shifted 3×3×3 mesh. The formula's delta function is broadened to a half-width of 0.1 eV at 1/e of its height. The conductivity is averaged over the axes. The structure is VASP's relaxed one, with no thermal motion, so the temperature enters only by the Fermi function. Spin–orbit coupling, localisation beyond the cell, and a real sample's impurities, voids and surfaces are left out.", "known_error": "It narrowly missed our bar on 93 measured amorphous metals with under 40% of Mn, Fe and Co. It was about 10% low on average, and the root-mean-square error of the logarithm was 26% (32% among films), against 53% for one constant. By a split made afterwards, the 71 that are based on transition metals give 21% against 28%, with 83% of clearly different pairs in the right order, where our bar is 85%. All ten that measure over 300 µΩ cm came out at 0.4 to 0.7 of that. Only one of the 93 held nitrogen, and none was a boride or phosphide of an early transition metal.", "at_300_k_microohm_cm": 170.0, "at_other_broadenings_microohm_cm": {"0.05 eV": 172.0, "0.2 eV": 165.0, "0.4 eV": 166.0}, "notes_on_the_results": {"cautions": ["Among the checked alloys that were calculated at 100 to 200 µΩ cm, one constant did as well as this method (22%), so a small difference from another such alloy may not be real."]}}, "density_of_states": {"method": "Our sums over the same levels, in r²SCAN without spin, by our plane-wave PAW DFT code, each broadened by exp(−x²/s²) with s = 0.15 eV, and counting both spins.", "known_error": "It wasn't checked against measurements. A measured Sommerfeld coefficient is larger than the bare one, by the electrons' coupling to vibrations and spins.", "at_the_fermi_level_per_ev_and_atom": 0.62}, "run_times": ["r²SCAN ground state and Kubo–Greenwood sums in our DFT code (100 atoms): 350 s on 16 vCPUs (AMD EPYC)."]}